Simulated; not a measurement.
{"property": "binding of a point defect to a dislocation", "host": "CdTe", "host_structure": "zinc-blende", "dislocation": "30° Shockley partial", "burgers_vector": "1/6⟨112⟩, 2.68 Å long", "line": "⟨110⟩", "glide_plane": "{111}", "core": "Te core", "form": "another bonding, which relaxed from the start 'glide set, with its core atoms paired along the line'", "defect": "As in place of Te", "series": ["Substitutes for Te, and its vacancy, at the 30° Shockley partial (Te core) in CdTe, by defect", "As in place of Te at the dislocations of CdTe, by dislocation"], "definition": "The defect's energy in the perfect crystal less that at its best place found at the core, each over the same cell without it, so that a positive value means attraction. The defect is defined by the atoms added and removed, and may take any shape. The main value has the Fermi level 57% of the way up each method's own gap, which is about as near to the middle as the clean cores stay neutral in HSE06, and on each side the charge that HSE06 makes stable there, among those found. The cores' own bands keep their filling.", "cell": "A periodic cell of 576 atoms, 18.5 Å long along the line, has two straight dislocations of opposite sign, joined by a ribbon of intrinsic stacking fault. Each lies 22 Å from the nearest other, and the cell was strained to cancel its mean stress, except along the line. The two cores are chemically unlike, and can carry opposite charges, which shifts each one's electrostatic potential. One dislocation takes the defect.", "method": "Plane-wave PAW DFT in our DFT code, at 0 K, with no vibrations or spin–orbit coupling. Every run has a cutoff of 330 eV (the middle of its fade, and below the program's default for many elements), with our DFT code's larger frozen core for Cd and Te, and Gaussian smearing of 0.01 eV. r²SCAN relaxed the structures, at its own lattice. The values in HSE06 and a dielectric-dependent r²SCAN hybrid (13.3% exact exchange, which is 1/ε∞ in r²SCAN) are single points on those. Each supercell's energy follows our DFT code's search for lower electronic states, magnetic ones included. The reference is a perfect supercell of 576 atoms with the same length along the line. Forces are under 0.02 eV/Å, at the k-point (¼, ¼, ¼). Charged cells have Kumagai and Oba's correction, with r²SCAN's static permittivity (a mean of 10.7), and the two cells are aligned by the potential at the atoms farthest from the cores. A charge counts only where our own test finds its carriers bound to the defect, and not spread through the cell or along a core. A carrier that only a hybrid's own relaxation would trap is missed.", "search": "At the core the learned potential PET-MAD made 68 relaxations, from unlike sites and from random leaps. At each charge of the main search another learned potential relaxed 48 starts. DFT relaxed 34 structures: the lowest of those and some sites picked for their strain or bonding, and at other charges its own lowest and some with a bond opened, and some for their likeness to the crystal's best. The perfect crystal was searched likewise, with 6 in DFT.", "known_errors": "This kind of calculation missed its small check against measurements. In Si, r²SCAN binds neutral O 44% and neutral B 90% more strongly than measured, and neutral Au 53% more weakly, though measurements average over sites. A weaker check of sites, mostly against images of nitride alloys, passed with 9 of 10: in eight cases in GaN, AlN and diamond (four from one experiment) r²SCAN puts the solute on the observed side of the core, as its size alone would, and in GaN it picks the dislocation that gathers more Al, but not the one that gathers more Mg. Binding energies in other hosts, and the charge levels, are unchecked. In 15 repeats, a cell with 1.8 times the atoms changed r²SCAN's binding by 0.025 eV (3%) on average, and by up to 0.08 eV (20%) for a charged dopant in GaAs. In 5, a longer line changed it by 0.016 eV (1%) on average. In 29 random cases, two searches from different seeds, one twice as wide and neither with exchanges of atoms, gave main values within 0.05 eV in 25. For a vacancy and an interstitial in SiC they differed by 0.6 and 0.7 eV (19 and 66%). In 6 cases the energy at some charge differed by over 0.1 eV, so the other charges and the levels are less sure. On 67 bindings in 14 semiconductors, r²SCAN in VASP differed by 0.024 eV (2%) on average, and at most by 0.18 eV (43%), for Cu in InP. That leaves out five in which VASP ended in another spin state, and those in which it gave no value. In 58 tests of r²SCAN, PBEsol and RPBE on small cells, these settings gave forces within 0.5% of those at 600 eV with the default cores.", "doubts": ["A charged defect's binding here includes the electrostatic potential of a charged line, which depends on the distance to the other core, and in a real crystal on its screening."], "charge": {"at_the_core": 1, "in_the_perfect_crystal": -1}, "binding_energy_eV": {"r²SCAN": 0.47, "HSE06": 0.74, "dielectric-dependent r²SCAN hybrid": 0.5}, "agreement": "All find attraction. They span 0.27 eV, or 47% of their mean size.", "by_charge": {"+3": {"r²SCAN at the core": "3 Cd + 1 Te at 2.63–2.69 Å, 0.0 μB, but not stable while the clean core is neutral, so the core itself may hold these carriers", "r²SCAN in the perfect crystal": "not calculated"}, "+2": {"r²SCAN at the core": "3 Cd + 1 Te at 2.62–2.69 Å, 1.0 μB, but not stable while the clean core is neutral, so the core itself may hold these carriers", "r²SCAN in the perfect crystal": "not calculated"}, "+1": {"r²SCAN at the core": "3 Cd + 1 Te at 2.62–2.68 Å, 0.0 μB", "r²SCAN in the perfect crystal": "3 Cd + 1 Te at 2.61–2.70 Å, 0.0 μB, and metastable, as freeing carriers to a band gains 0.34 eV"}, "0": {"r²SCAN at the core": "3 Cd at 2.57–2.58 Å, 1.0 μB, and metastable, as freeing carriers to a band gains 0.24 eV", "r²SCAN in the perfect crystal": "4 Cd at 2.59–2.60 Å, 1.0 μB"}, "−1": {"r²SCAN at the core": "4 Cd at 2.57–2.59 Å, 0.0 μB", "r²SCAN in the perfect crystal": "4 Cd at 2.58 Å, 0.0 μB", "binding_eV": {"r²SCAN": -0.21, "HSE06": -0.22}}}, "charge_levels": {"about": "Transitions between the charges that count, in eV above the perfect crystal's valence edge, so with no shallow, hydrogen-like ones. HSE06 has only the charges that r²SCAN makes stable, or nearly so, in or near its gap, at the core or in the crystal. The core's are given only within the window in which the clean core stays neutral, as judged by the clean array's bands and by opening or forming a bond to trap two carriers, with like trials of one. Here it's narrowed by a deeper trap, which separate runs found by relaxing a guest's charged form without the guest.", "r²SCAN": {"crystal's_gap": 1.17, "in_the_perfect_crystal": {"0/−1": 0.08}, "window": [0.55, 1.12], "at_the_core": {"+1/−1": 1.01}, "binding_eV_with_the_Fermi_level_at_the_window's_ends": [0.7, -0.21]}, "HSE06": {"crystal's_gap": 1.52, "in_the_perfect_crystal": {"+1/−1": 0.19}, "window": [0.86, 1.46], "at_the_core": {"+1/−1": 1.34}, "binding_eV_with_the_Fermi_level_at_the_window's_ends": [0.74, -0.22]}}, "by_place": {"about": "r²SCAN's binding at each unlike place that it relaxed, with the charge −1 there and in the perfect crystal. It leaves out 3 where the defect didn't hold that charge or the other dislocation changed, which may be lower.", "columns": ["x from the core's middle (Å)", "y", "the clean site's volume (% over the crystal's)", "nearest atoms", "binding (eV)"], "rows": [[-10.2, -11.7, 0.0, "4 Cd at 2.58 Å", -0.01, "between the dislocations"], [-4.8, -4.1, -1.7, "4 Cd at 2.57–2.59 Å", -0.21], [5.6, -0.4, -1.1, "4 Cd at 2.56–2.59 Å", -0.22], [-6.0, -0.3, -1.0, "4 Cd at 2.56–2.58 Å", -0.23], [3.1, -4.1, -1.6, "4 Cd at 2.56–2.61 Å", -0.3], [-0.9, -4.1, -2.3, "4 Cd at 2.56–2.60 Å", -0.33], [-0.3, 3.3, 3.0, "4 Cd at 2.58–2.64 Å", -0.34], [1.6, -0.4, 6.8, "4 Cd at 2.55–2.66 Å", -0.51]]}, "structures_in_r²SCAN": {"about": "Of the main states. Atoms are given in Å from the guest, with z along the line, and at the core y normal to {111}. The crystal's nearest neighbours are 2.84 Å apart. A Löwdin charge depends on its basis, and suits only a comparison of the two places.", "clean_core": {"period_ang": 9.27, "in_9.27_ang_of_line": {"rings_of_3_4_5_or_7_atoms": {"4": 1}, "atoms_without_their_four_usual_neighbours": {"Te bonded to 3 Cd": 2}}, "shortest_and_longest_bonds_ang": {"Cd–Te": [2.76, 2.94]}, "least_and_greatest_bond_angle_deg": [84, 134]}, "at_the_core": {"ang_from_the_core's_middle": 1.8, "side": "level with its middle", "clean_site's_Voronoi_volume_percent_over_the_crystal's": 6.8, "clean_site's_neighbours": {"Cd": 3}, "electron's_potential_energy_at_the_clean_site_over_the_far_atoms'_eV": 0.78, "nearest_atoms": "3 Cd + 1 Te at 2.62–2.68 Å", "ang_off_its_site": 1.67, "host_atoms_that_moved_over_0.3_bonds": 1, "Lowdin_charge_e": -0.92, "moment_added_to_the_cell_muB": 0.0, "charge_correction_eV": 0.07, "atoms": ["As 0.00 0.00 0.00", "Cd -2.34 1.14 -0.28", "Cd 0.05 -2.55 -0.70", "Te 0.05 0.01 2.67", "Cd 2.23 1.06 -1.05", "Te 4.05 0.11 0.94", "Cd 2.64 1.08 3.18", "Te 1.50 -3.83 1.35", "Te -3.94 0.18 1.85", "Te -2.03 3.97 0.11", "Cd 0.12 -2.74 3.55", "Te -2.59 -3.63 -0.60", "Te -3.66 0.19 -2.65", "Te 2.10 3.84 -1.84", "Te 1.24 -3.44 -3.20", "Cd 0.71 4.81 0.42", "Cd -2.55 1.04 4.15", "Cd 4.08 -2.71 1.16", "Cd -3.93 -2.66 1.71", "Te 3.66 0.25 -3.51"]}, "in_the_perfect_crystal": {"nearest_atoms": "4 Cd at 2.58 Å", "ang_off_its_site": 0.01, "host_atoms_that_moved_over_0.3_bonds": 0, "Lowdin_charge_e": -1.41, "moment_added_to_the_cell_muB": 0.0, "charge_correction_eV": 0.06, "atoms": ["As 0.00 0.00 0.00", "Cd 2.43 0.85 0.00", "Cd -0.01 -2.58 -0.01", "Cd -1.21 0.86 -2.11", "Cd -1.21 0.86 2.11", "Te 1.32 -3.76 2.28", "Te -3.97 0.02 2.32", "Te -3.97 0.02 -2.32", "Te -1.33 3.74 -2.32", "Te 2.68 3.74 0.00", "Te -1.33 3.74 2.32", "Te 1.32 -3.77 -2.28", "Te -2.64 -3.77 0.00", "Te -0.01 0.02 4.60", "Te 3.99 0.02 2.28", "Te -0.02 0.02 -4.60", "Te 4.00 0.02 -2.28"]}}, "run_times": ["r²SCAN relaxation of the host alone in the dipole's cell, with a search for lower electronic states, in our DFT code (576 atoms): 81 s on one H200.", "a search of a defect's sites and shapes, with the learned potential PET-MAD, 2 runs (576 atoms): 234 to 258 s each on 16 vCPUs (AMD EPYC, AMD EPYC 9755).", "r²SCAN relaxation of the defect in the dipole's cell, with a search for lower electronic states, in our DFT code, 34 runs (576 atoms): 76 to 546 s each on one H100.", "relaxations with a learned potential, and not DFT, 8 runs (576 atoms): 4 to 15 s each on one shared H100.", "r²SCAN relaxation of the host after the guest has left, in the dipole's cell, with a search for lower electronic states, in our DFT code, 9 runs (576 atoms): 84 to 129 s each on one H100.", "HSE06 single point of the defect in the dipole's cell, with a search for lower electronic states, in our DFT code, 4 runs (576 atoms): 184 to 210 s each on one H100.", "HSE06 single point of the host alone in the dipole's cell, with a search for lower electronic states, in our DFT code (576 atoms): 143 s on one H200.", "r²SCAN relaxation of carriers that the clean core traps, in the dipole's cell, with a search for lower electronic states, in our DFT code, 7 runs (576 atoms): 87 to 180 s each on one H100.", "HSE06 single point of carriers that the clean core traps, in the dipole's cell, with a search for lower electronic states, in our DFT code, 3 runs (576 atoms): 159 to 165 s each on one H100.", "dielectric-dependent r²SCAN hybrid single point of the defect in the dipole's cell, with a search for lower electronic states, in our DFT code (576 atoms): 300 s on one H100.", "dielectric-dependent r²SCAN hybrid single point of the host alone in the dipole's cell, with a search for lower electronic states, in our DFT code (576 atoms): 204 s on one H200.", "r²SCAN relaxation of the host alone in the perfect supercell, with a search for lower electronic states, in our DFT code (576 atoms): 61 s on one H100.", "r²SCAN relaxation of the defect in the perfect supercell, with a search for lower electronic states, in our DFT code, 6 runs (576 atoms): 77 to 216 s each on one H100.", "HSE06 single point of the defect in the perfect supercell, with a search for lower electronic states, in our DFT code, 3 runs (576 atoms): 187 to 231 s each on one H100.", "HSE06 single point of the host alone in the perfect supercell, with a search for lower electronic states, in our DFT code (576 atoms): 135 s on one H200.", "dielectric-dependent r²SCAN hybrid single point of the defect in the perfect supercell, with a search for lower electronic states, in our DFT code (576 atoms): 286 s on one H100.", "dielectric-dependent r²SCAN hybrid single point of the host alone in the perfect supercell, with a search for lower electronic states, in our DFT code (576 atoms): 201 s on one H200."]}